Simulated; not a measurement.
{"formula": "AgMn3(H2AsO4)(AsO4)2", "space_group": "C2/c", "property": "a calculation that gave no result", "of": {"calculation": "magnetocrystalline anisotropy", "settings": {"functional": "r2SCAN", "self-consistent": false}}, "method": {"name": "magnetocrystalline anisotropy, for the crystal as relaxed in r²SCAN+U (U = 1.7 eV on Mn)", "program": "dft"}, "notes": ["The remaining notes are on the crystal's structure and ground state.", "In our tests on oxides of divalent Mn or Ni, the gap in r²SCAN with a U was mostly too narrow, by up to 1.8 eV.", "r²SCAN+U can choose the wrong magnetic order, or give one to a crystal that really has none."], "caution": "The crystal's structure or ground state is in some doubt; see the notes after the results.", "structure": {"cell": {"a": 12.411, "b": 12.693, "c": 6.916, "beta": 113.56}, "sites": [["Ag", "4e", 0, 0.0039, 0.25], ["Mn", "4e", 0, 0.712, 0.25], ["Mn", "8f", 0.1999, 0.1584, 0.6114], ["H", "8f", 0.1133, 0.4834, 0.2973], ["As", "4e", 0, 0.3183, 0.25], ["As", "8f", 0.2209, 0.1174, 0.1144], ["O", "8f", 0.0341, 0.247, 0.4697], ["O", "8f", 0.1145, 0.4002, 0.2692], ["O", "8f", 0.1357, 0.4093, 0.835], ["O", "8f", 0.1496, 0.0013, 0.0999], ["O", "8f", 0.1523, 0.1776, 0.8778], ["O", "8f", 0.2113, 0.1902, 0.311]], "relaxed_in": "r²SCAN+U (U = 1.7 eV on Mn)", "starting_structure": "a measured one from the Crystallography Open Database"}, "ground_state": {"method": "r²SCAN+U", "program": "dft", "energy_above_hull_meV_per_atom": 0, "magnetic_order": "antiferromagnetic", "kind_of_order_is_decided_in_this_method": false}, "notes_on_the_results": {"notes": ["The anisotropy is not settled, since the spins' response to spin–orbit coupling comes out unstable. An unstable response may be the method's fault, or the calculated collinear order may be no minimum.", "The remaining notes are on the crystal's structure and ground state.", "The magnetic order is undecided, since the lowest states are too close to rank with confidence.", "The gap depends on the order: in r²SCAN+U and on the same k-points, another state, with a net moment of 5.0 μB per formula unit, has a gap that is 0.14 eV narrower."]}, "run_times": {"this_calculation": ["r²SCAN single point with force-theorem magnetic anisotropy, stopped by an error, 3 runs (42 atoms, 24 k-points, spin-polarised): 2.9 to 4.9 min each on 16 vCPUs (AMD EPYC), summing to 12 min."]}}